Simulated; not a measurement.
{"material": "amorphous Sb₂₃Ge₂₁Te₅₆", "nominal_atomic_percent": {"Ge": 21.0, "Sb": 23.0, "Te": 56.0}, "how_its_cells_were_made": "A learned potential (a NEP) cooled 6 melts of about 100 atoms (starting temperature 1200 K) at 0.7 to 6.3 K/ps, under 0.3 GPa, and another, PET-MAD, annealed them. VASP, in r²SCAN+rVV10 without spin, then relaxed each glass's atoms and volume at 0 K. The melts were cooled under a load, which was chosen to bring six trial glasses near their measured densities. So fast a quench leaves more disorder than a real glass has, and the composition may really crystallise or unmix.", "cells": 6, "density": {"method": "The volume that VASP's r²SCAN+rVV10 gave after the learned potential's quench.", "known_error": "It was about 4% under the measured density in 32 chalcogenide glasses and films.", "g_per_cm3": 5.74}, "thermal_conductivity": {"method": "Calculated by the harmonic theory of Allen and Feldman, in r²SCAN+rVV10 without spin, by our plane-wave PAW DFT code. That relaxed each cell's atoms again at its volume, to 0.003 eV/Å, and found its force constants by perturbation theory, at 300 eV and Γ. They were interpolated to 4×4×4 wavevectors, with the long-ranged forces of the Born charges. Those forces are left out in cells 2, 3, 4 and 6, where the filled and empty levels at that k-point, which may be a defect's, lie within 0.5 eV, and the levels there are smeared by 0.05 eV. A mode's diffusivity sums its couplings to the others by the heat flux, and we gave that sum's delta function a Gaussian's standard deviation of 0.27 to 0.3 meV, which is four spacings of the lower half of the modes. The modes have Bose–Einstein statistics, and the structure is frozen at every temperature. Anharmonicity, the long free paths of sound waves, any electrons' heat and a film's interfaces are left out.", "known_error": "It usually reads low, and it failed its check on changes. For about 35 chalcogenide glasses and films at room temperature, it gave a median of about 0.75 of the measured value, and 0.6 to 1.15 for eight in ten. Most bulk selenides read about 0.7, as did Ge₂Sb₂Te₅, the best-measured film, while one laboratory's films and two Te-rich glasses mostly read high. It followed the changes among bulk Ge–Ga–Se glasses, but among like tellurides it did worse than assuming none. Other temperatures are unchecked, and many such glasses soften or crystallise below 600 K.", "numerical_tests": "In tests on about ten chalcogenide cells, another k-point moved the value at 300 K by up to 4%, and the recommended 500 eV by about 1% at most. Leaving out the Born charges' forces lowered it by 2 to 6%. VASP's force constants, with our own sum, gave 7% more in one cell. Twice the atoms moved GeSe₂'s by −1 ± 3%.", "cautions": ["Some of these results are doubtful; see the notes after them."], "at_300_k_w_per_m_k": 0.165, "its_standard_error_over_the_cells": 0.007, "by_cell_at_300_k_w_per_m_k": {"1": 0.193, "2": 0.163, "3": 0.159, "4": 0.147, "5": 0.153, "6": 0.177}, "thermal_diffusivity_at_300_k_mm2_per_s": 0.136, "by_temperature_w_per_m_k": {"100 K": 0.154, "150 K": 0.161, "200 K": 0.163, "250 K": 0.165, "300 K": 0.165, "400 K": 0.166, "500 K": 0.166, "600 K": 0.166}, "notes_on_the_results": {"cautions": ["In cell 3, some interpolated modes away from Γ are imaginary, and are left out."]}}, "minimum_thermal_conductivity": {"method": "Cahill and Pohl's formula, for comparison, with the speeds of sound from Voigt's averages of VASP's r²SCAN+rVV10 elastic constants. For those a learned potential proposed how the ions follow a strain.", "known_error": "It reads high. For about 35 chalcogenides, the value at 300 K was a median 1.3 times the measured one, and 1.1 to 2.1 for eight in ten. Such cells' Young's moduli average about 14% under the measured ones, so the speeds are probably a little low.", "longitudinal_and_transverse_speeds_km_per_s": [2.35, 1.26], "at_300_k_w_per_m_k": 0.26, "at_high_temperature_w_per_m_k": 0.26}, "thermodynamics": {"method": "Our harmonic sums over the same r²SCAN+rVV10 modes of our DFT code, at constant volume.", "known_error": "They weren't checked against measurements. They leave out anharmonicity, expansion, the glass transition and the configurational entropy.", "heat_capacity_j_per_g_k": {"100 K": 0.179, "150 K": 0.198, "200 K": 0.206, "250 K": 0.21, "300 K": 0.212, "400 K": 0.214, "500 K": 0.216, "600 K": 0.216}, "vibrational_entropy_at_300_k_j_per_k_and_mole_of_atoms": 48.6, "zero_point_energy_mev_per_atom": 18.3}, "vibrations": {"method": "Our sums over the same harmonic r²SCAN+rVV10 modes and Allen–Feldman diffusivities of our DFT code, with the cells pooled. A participation ratio is 1 where all atoms share a mode's energy equally.", "known_error": "They weren't checked against measurements. In four cells of various glasses, VASP's wavenumbers agreed within about 5 cm⁻¹ (root mean square). So small a cell describes the lowest band poorly, and overstates a localised mode's participation ratio.", "columns": ["per cent of the modes", "their mean diffusivity in mm²/s", "per cent of the conductivity at 300 K", "their mean participation ratio at Γ", "per cent of the infrared intensity at Γ, by the Born charges of cells 1 and 5"], "by_wavenumber_per_cm": {"0 to 20": [3.0, 0.512, 11.7, 0.42, 1.7], "20 to 40": [11.7, 0.289, 25.6, 0.49, 6.9], "40 to 60": [15.9, 0.203, 24.2, 0.51, 11.4], "60 to 80": [15.7, 0.147, 17.3, 0.46, 12.3], "80 to 100": [10.1, 0.1, 7.6, 0.32, 14.6], "100 to 120": [7.6, 0.072, 4.1, 0.23, 16.5], "120 to 140": [8.6, 0.062, 3.9, 0.25, 15.1], "140 to 160": [10.7, 0.047, 3.7, 0.24, 9.6], "160 to 180": [8.5, 0.027, 1.7, 0.16, 5.1], "180 to 200": [3.5, 0.007, 0.2, 0.06, 3.4], "200 to 220": [2.8, 0.004, 0.1, 0.04, 2.5], "220 to 240": [1.7, 0.002, 0.0, 0.03, 1.0], "240 to 260": [0.1, 0.0, 0.0, 0.02, 0.0], "260 to 280": [0.1, 0.0, 0.0, 0.02, 0.0]}}, "notes_on_the_results": {"remarks": ["5 of the 6 melts showed Bragg peaks at first, and ended amorphous only when cooled again, faster."]}, "run_times": ["r²SCAN+rVV10 relaxation, perturbation theory with a field and Allen–Feldman sums in our DFT code, 2 runs (96 atoms): 1,044 to 1,056 s each on 16 vCPUs (AMD EPYC).", "r²SCAN+rVV10 relaxation, perturbation theory and Allen–Feldman sums in our DFT code, 4 runs (96 to 104 atoms): 1,139 to 3,705 s each on 16 vCPUs (AMD EPYC)."]}